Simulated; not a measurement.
{"formula": "ZnInCrS4", "space_group": "Imma", "property": "infrared spectrum", "method": {"name": "r²SCAN, from the harmonic vibrations at Γ and the Born charges, with those charges from Berry phases, and with the electronic permittivity in PBEsol+U (U = 2.8 eV on Cr)", "program": "dft", "known_error": "In our tests of r²SCAN on 200 measured infrared and Raman lines of 41 crystals, half of the frequencies were within 1.6% and nine in ten within 7%, soft ones worst, but no intensity was compared with a measurement; none of those tests was on a magnet."}, "notes": ["By symmetry, the optical modes are 5Ag + 2B1g + 4B2g + 4B3g, seen in Raman spectra alone; 8B1u + 6B2u + 6B3u, seen in infrared spectra alone; and 4Au, seen in neither.", "Only a few kinds of bond are examined in naming a mode's motion, so it may also stretch others.", "The lines are at their harmonic, transverse frequencies. Stability away from Γ wasn't calculated. Intensities are areas, averaged over directions and for a mole of the formula as it's written. A relative one has the largest as 100, and is null where symmetry forbids the line. Brackets give the direction of the field that is absorbed. Only the main shares of the kinetic energy are given.", "The remaining notes are on the crystal's structure and ground state.", "r²SCAN can choose the wrong magnetic order, or give one to a crystal that really has none."], "caution": "Some of these results are doubtful; see the notes after them.", "values": {"infrared_active_lines": 20, "strongest_line_cm-1": 296, "its_intensity_km_per_mol": 632, "total_intensity_km_per_mol": 2342, "highest_polar_longitudinal_frequency_cm-1": 378, "lines": [{"frequency_cm-1": 68, "symmetry": "B2u (∥ b)", "relative_intensity": 1, "raman_active": false, "kinetic_energy": "In 77%"}, {"frequency_cm-1": 68, "symmetry": "Au", "relative_intensity": null, "raman_active": false, "kinetic_energy": "In 83%"}, {"frequency_cm-1": 83, "symmetry": "B2u (∥ b)", "relative_intensity": 0, "raman_active": false, "kinetic_energy": "Zn 41%, In 40%"}, {"frequency_cm-1": 103, "symmetry": "B1u (∥ c)", "relative_intensity": 1, "raman_active": false, "kinetic_energy": "In 40%, Zn 38%, S 16%"}, {"frequency_cm-1": 108, "symmetry": "B3u (∥ a)", "relative_intensity": 4, "raman_active": false, "kinetic_energy": "Cr 37%, In 32%, S 31%"}, {"frequency_cm-1": 116, "symmetry": "B3g", "relative_intensity": null, "raman_active": true, "kinetic_energy": "Zn 89%"}, {"frequency_cm-1": 117, "symmetry": "B1u (∥ c)", "relative_intensity": 5, "raman_active": false, "kinetic_energy": "In 63%, Cr 18%"}, {"frequency_cm-1": 118, "symmetry": "B3u (∥ a)", "relative_intensity": 2, "raman_active": false, "kinetic_energy": "Zn 48%, Cr 26%, S 26%"}, {"frequency_cm-1": 127, "symmetry": "Ag", "relative_intensity": null, "raman_active": true, "kinetic_energy": "Zn 87%"}, {"frequency_cm-1": 132, "symmetry": "B2g", "relative_intensity": null, "raman_active": true, "kinetic_energy": "Zn 87%"}, {"frequency_cm-1": 168, "symmetry": "Au", "relative_intensity": null, "raman_active": false, "kinetic_energy": "Cr 66%, S 28%"}, {"frequency_cm-1": 195, "symmetry": "B2u (∥ b)", "relative_intensity": 42, "raman_active": false, "kinetic_energy": "Zn 37%, S 23%, In 22%", "motion": "stretches Zn–S"}, {"frequency_cm-1": 206, "symmetry": "B1g", "relative_intensity": null, "raman_active": true, "kinetic_energy": "S 100%"}, {"frequency_cm-1": 211, "symmetry": "B1u (∥ c)", "relative_intensity": 35, "raman_active": false, "kinetic_energy": "In 43%, Zn 29%, S 16%"}, {"frequency_cm-1": 213, "symmetry": "B3g", "relative_intensity": null, "raman_active": true, "kinetic_energy": "S 100%"}, {"frequency_cm-1": 215, "symmetry": "B3u (∥ a)", "relative_intensity": 0, "raman_active": false, "kinetic_energy": "S 29%, Zn 28%, In 26%"}, {"frequency_cm-1": 226, "symmetry": "Ag", "relative_intensity": null, "raman_active": true, "kinetic_energy": "S 100%"}, {"frequency_cm-1": 227, "symmetry": "B1g", "relative_intensity": null, "raman_active": true, "kinetic_energy": "S 100%", "motion": "stretches Cr–S"}, {"frequency_cm-1": 227, "symmetry": "B2g", "relative_intensity": null, "raman_active": true, "kinetic_energy": "S 100%"}, {"frequency_cm-1": 243, "symmetry": "B1u (∥ c)", "relative_intensity": 2, "raman_active": false, "kinetic_energy": "S 46%, Cr 39%"}, {"frequency_cm-1": 253, "symmetry": "B2u (∥ b)", "relative_intensity": 20, "raman_active": false, "kinetic_energy": "S 83%, In 17%"}, {"frequency_cm-1": 261, "symmetry": "B3g", "relative_intensity": null, "raman_active": true, "kinetic_energy": "S 91%", "motion": "stretches Zn–S"}, {"frequency_cm-1": 266, "symmetry": "Au", "relative_intensity": null, "raman_active": false, "kinetic_energy": "S 67%, Cr 32%", "motion": "stretches Cr–S"}, {"frequency_cm-1": 267, "symmetry": "B2g", "relative_intensity": null, "raman_active": true, "kinetic_energy": "S 92%"}, {"frequency_cm-1": 270, "symmetry": "Ag", "relative_intensity": null, "raman_active": true, "kinetic_energy": "S 91%", "motion": "stretches Zn–S and Cr–S"}, {"frequency_cm-1": 274, "symmetry": "B2u (∥ b)", "relative_intensity": 21, "raman_active": false, "kinetic_energy": "S 70%, Cr 20%"}, {"frequency_cm-1": 276, "symmetry": "B3u (∥ a)", "relative_intensity": 3, "raman_active": false, "kinetic_energy": "S 64%, Cr 33%", "motion": "stretches Cr–S"}, {"frequency_cm-1": 290, "symmetry": "B1u (∥ c)", "relative_intensity": 2, "raman_active": false, "kinetic_energy": "S 72%, Cr 26%", "motion": "stretches Cr–S"}, {"frequency_cm-1": 296, "symmetry": "B3u (∥ a)", "relative_intensity": 100, "raman_active": false, "kinetic_energy": "S 48%, Cr 45%", "motion": "stretches Cr–S"}, {"frequency_cm-1": 301, "symmetry": "Au", "relative_intensity": null, "raman_active": false, "kinetic_energy": "S 90%"}, {"frequency_cm-1": 312, "symmetry": "B1u (∥ c)", "relative_intensity": 55, "raman_active": false, "kinetic_energy": "Cr 54%, S 45%", "motion": "stretches Cr–S"}, {"frequency_cm-1": 315, "symmetry": "Ag", "relative_intensity": null, "raman_active": true, "kinetic_energy": "S 98%"}, {"frequency_cm-1": 319, "symmetry": "B2g", "relative_intensity": null, "raman_active": true, "kinetic_energy": "S 95%", "motion": "stretches Zn–S and Cr–S"}, {"frequency_cm-1": 320, "symmetry": "B3g", "relative_intensity": null, "raman_active": true, "kinetic_energy": "S 98%"}, {"frequency_cm-1": 325, "symmetry": "B1u (∥ c)", "relative_intensity": 18, "raman_active": false, "kinetic_energy": "S 69%, Cr 26%", "motion": "stretches Cr–S"}, {"frequency_cm-1": 328, "symmetry": "B2u (∥ b)", "relative_intensity": 34, "raman_active": false, "kinetic_energy": "S 60%, Cr 36%", "motion": "stretches Cr–S"}, {"frequency_cm-1": 338, "symmetry": "B3u (∥ a)", "relative_intensity": 18, "raman_active": false, "kinetic_energy": "S 67%, Cr 26%", "motion": "stretches Cr–S and Zn–S"}, {"frequency_cm-1": 371, "symmetry": "B1u (∥ c)", "relative_intensity": 8, "raman_active": false, "kinetic_energy": "S 90%", "motion": "stretches Zn–S"}, {"frequency_cm-1": 372, "symmetry": "Ag", "relative_intensity": null, "raman_active": true, "kinetic_energy": "S 99%", "motion": "stretches Zn–S"}]}, "structure": {"cell": {"a": 7.253, "b": 7.317, "c": 10.391}, "sites": [["Zn", "4e", 0, 0.25, 0.6232], ["In", "4a", 0, 0, 0], ["Cr", "4c", 0.25, 0.25, 0.25], ["S", "8h", 0, 0.0231, 0.2511], ["S", "8i", 0.2478, 0.25, 0.0164]], "relaxed_in": "r²SCAN", "starting_structure": "a calculated one from the Alexandria database"}, "ground_state": {"method": "r²SCAN", "program": "dft", "energy_above_hull_meV_per_atom": 28, "magnetic_order": "antiferromagnetic"}, "notes_on_the_results": {"notes": ["Those differ slightly, which adds to the error of any difference between the runs, and can by itself fail a check.", "HSE06 gave no electronic permittivity. The response to a field didn't converge with the k-points of our usual mesh, and no finer one was run. So PBEsol stood in for HSE06, with a U of 2.8 eV on Cr. In our tests PBEsol+U's value was 8 to 34% above HSE06's in seven magnets, and 81% in one with a narrow gap, so it doesn't compare well with another crystal's in HSE06.", "The Born charges, as means over directions and each element's atoms, are 2.41 for Zn, 3.36 for In, 2.15 for Cr and −1.98 for S. A line's dipole needn't follow from the mean Born charges, since their principal values run from 2.38 to 4.61 for In, from 1.46 to 2.89 for Cr and from −2.64 to −1.49 for S.", "The remaining notes are on the crystal's structure and ground state.", "Without a U, the gap in r²SCAN of a compound with moments on an open d shell can be several times too narrow."]}, "run_times": {"this_property": ["r²SCAN finite-difference Γ-point phonons with their ground state (28 atoms, 36 k-points, spin-polarised): 8.3 min on 16 vCPUs (Intel Xeon).", "r²SCAN single point with Berry-phase polarisation, 16 runs (28 atoms, 48 k-points, spin-polarised): 12 to 81 s each on 16 vCPUs, summing to 10 min.", "HSE06 single point (28 atoms, 8 k-points, spin-polarised): 69 s on 16 vCPUs (Intel Xeon).", "HSE06 DFPT permittivity and Born charges with their ground state (28 atoms, 8 k-points, spin-polarised): 42 min on 32 vCPUs (Intel Xeon).", "PBEsol+U single point (28 atoms, 24 k-points, spin-polarised): 19 s on 4 vCPUs (AMD EPYC).", "PBEsol+U single point (28 atoms, 72 k-points, spin-polarised): 11 s on 16 vCPUs (AMD EPYC).", "PBEsol+U single point with band energies, 3 runs (28 atoms, 72 k-points, spin-polarised): from 31 s (bands at 24 k-points) to 69 s (bands at 44 k-points) on 16 vCPUs (Intel Xeon), summing to 2.4 min.", "PBEsol+U DFPT permittivity and Born charges with their ground state (28 atoms, 8 k-points, spin-polarised): 2.7 min on 16 vCPUs (AMD EPYC).", "PBEsol+U DFPT permittivity and Born charges with their ground state (28 atoms, 36 k-points, further k-points of its own for the field's response, spin-polarised): 2.5 min on 16 vCPUs (AMD EPYC).", "Together these used 30 vCPU-hours."]}}